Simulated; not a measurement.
{"formula": "AgAsO2", "space_group": "C2", "property": "orbital make-up of the electronic states", "method": {"name": "r²SCAN, with Löwdin's projections of the states", "program": "our DFT code", "known_error": "In our tests on 61 crystals, our DFT code and VASP agreed within 0.05 eV on a centre and 1 point on a share nine times in ten, but another choice of orbitals often changes a share by 10 to 60% of itself, and typically moves a centre by 0.1 eV, or by 0.3 for an early metal's d and 0.7 for a metal's p."}, "notes": ["Our DFT code projects the states on free atoms' orbitals, made orthogonal by Löwdin's method, and our own script averages over energy, so counts and shares are approximate.", "A shell's centre is the mean energy of the middle 80% of its filled states, over all its element's atoms, and its marks are the means around their 10% and 90% points. Its count includes its share of the bonds, so a formally empty shell has one too.", "What a shell has below the lowest energy that is counted, as in the 2s bands of N, O and F, is left out, so its count can be short.", "Energies are from the valence-band top, and states are counted down to −12 eV, or −17 for As 4s. A shell may have gaps between its marks, so its centre is a mean and needn't be a level. Weight in a distant band can pull a mark far out, and the centre too.", "The shares of the highest filled and the lowest empty state are means over any states that are degenerate with them. Those within 0.3 eV can differ, since a flatter band nearby can outweigh that state.", "The rest of the states lies in shells that aren't named, such as most elements' outer s, or in no orbital, as between the atoms. Most metals' empty p shells aren't projected on, so their neighbours' counts and shares take in part of that weight.", "The remaining notes are on the crystal's structure and ground state.", "r²SCAN puts Cu's and Ag's filled d levels too high, so such a compound's gap is typically 0.8 to 1.5 eV too narrow, and can close."], "values": {"filled_shells": {"Ag 4d": {"electrons_per_atom": 9.9, "centre_eV": -2.6, "lower_mark_eV": -4.1, "upper_mark_eV": -1.3}, "As 4s": {"electrons_per_atom": 1.2, "centre_eV": -8.7, "lower_mark_eV": -11.7, "upper_mark_eV": -1.2}, "As 4p": {"electrons_per_atom": 1.8, "centre_eV": -5.16, "lower_mark_eV": -7.8, "upper_mark_eV": -1.3}, "O 2p": {"electrons_per_atom": 5.0, "centre_eV": -3.95, "lower_mark_eV": -7.7, "upper_mark_eV": -1.2}}, "shares_within_0.3_eV_of_the_valence_band_top_percent": {"O 2p": 44, "Ag 4d": 28, "As 4p": 11, "As 4s": 9, "the rest": 7}, "shares_within_0.3_eV_of_the_conduction_band_bottom_percent": {"As 4p": 35, "O 2p": 18, "As 4s": 7, "Ag 4d": 4, "the rest": 36}, "shares_of_the_highest_filled_state_percent": {"O 2p": 43, "Ag 4d": 27, "As 4p": 11, "As 4s": 11, "the rest": 8}, "shares_of_the_lowest_empty_state_percent": {"As 4p": 34, "O 2p": 20, "As 4s": 7, "Ag 4d": 5, "the rest": 34}}, "structure": {"cell": {"a": 9.373, "b": 4.515, "c": 6.743, "beta": 110.75}, "sites": [["Ag", "4c", 0.1142, 0, 0.3272], ["As", "4c", 0.1657, 0.9406, 0.8324], ["O", "4c", 0.2131, 0.5579, 0.9033], ["O", "4c", 0.2255, 0.4964, 0.3197]], "relaxed_in": "r²SCAN", "starting_structure": "a calculated one from the Materials Project"}, "ground_state": {"method": "r²SCAN", "program": "our DFT code", "energy_above_hull_meV_per_atom": 53, "magnetic_order": "none"}, "run_times": {"this_property": ["Our DFT code, r²SCAN single point with density of states (8 atoms, 144 k-points, 1,764-point k-mesh for the density of states): 26 s on 16 vCPUs (AMD EPYC)."]}}